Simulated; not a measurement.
{"series": "On β-ZrF₄(-111), one Zr atom takes one I after another", "what_changes": "their number", "about": "These values are gathered from the members' own records, and the series may have further members that aren't given here. A pair of members is compared in the methods that have both. The methods disagree on it if two put it in opposite orders, each by more than any stated margin, and it's otherwise too close to tell if one is within that margin. Signs are counted likewise. A percentage is null where the mean size is within the margin. Agreement between methods doesn't show that they're right.", "quantities": [{"quantity": "the energy to take up the last ligand from its acid, in eV", "methods_and_checks": ["A model of a step in thermal atomic layer etching. Materials and reagents are varied systematically, so this pair needn't be a known or workable etch. Each value is the energy of its equation's right side less the left, so a large positive one is a very unfavourable step. What isn't in square brackets is a gas. Each gas is the one written molecule, though some would condense or form dimers, as those of Al and Ga do strongly. Plane-wave PAW DFT, with no zero-point terms. Learned potentials proposed the structures, r²SCAN+rVV10 converged them, and any other method is a single point on those. RPBE has no dispersion term, so can put a state that dispersion binds, as it does a large adsorbed molecule, far too high. This sort missed our check against the temperatures at which chlorosilanes and TiCl₄ begin to etch fluoride powders, which tests only an order. Over 17 cases, the energy of an atom's whole removal from one flat face in r²SCAN+rVV10 put 28 of 38 like pairs (74%) in the measured order, where the mark was 75% and chance gives 50%. Those cases rest on seven slabs, and no other ligand or sort of surface was tested. With two or more ligands on the atom, one search alone can miss a far lower form. "], "members": [{"member": "1", "note": "[surface] + HI → [Zr with 1 I] + HF.", "r²SCAN+rVV10": 0.4, "HSE06-D3(BJ)": 0.26, "rev-vdW-DF2": 0.44, "RPBE": 0.52, "ωB97M-V": 0.47}, {"member": "2", "note": "[Zr with 1 I] + HI → [Zr with 2 I] + HF. With 2 I, a form with a ligand on a neighbouring atom may lie lower.", "r²SCAN+rVV10": 0.82, "HSE06-D3(BJ)": 0.54, "rev-vdW-DF2": 0.85, "RPBE": 1.14, "ωB97M-V": 0.86}, {"member": "3", "note": "[Zr with 2 I] + HI → [Zr with 3 I] + HF. With 2 I, a form with a ligand on a neighbouring atom may lie lower. With 3 I, a form with a ligand on a neighbouring atom may lie lower.", "r²SCAN+rVV10": 0.61, "HSE06-D3(BJ)": 0.32, "rev-vdW-DF2": 0.6, "RPBE": 0.81, "ωB97M-V": 0.6}, {"member": "4", "note": "[Zr with 3 I] + HI → [Zr with 4 I] + HF. With 3 I, a form with a ligand on a neighbouring atom may lie lower. With 4 I, the Zr atom has moved 2.9 Å from its site, and is already partly removed. By DFT, the surface with 4 I on its Zr atom and 4 F fewer is metastable by about 0.3 eV.", "r²SCAN+rVV10": 0.91, "HSE06-D3(BJ)": 0.54, "rev-vdW-DF2": 0.63, "RPBE": -0.13, "ωB97M-V": 0.97}], "agreement": {"margin": 0.03, "all methods but RPBE": {"on_each_member's_sign": {"agree": 4, "disagree": 0}, "on_each_pair's_order": {"agree": 4, "disagree": 1, "too_close_to_tell": 1}}, "all methods": {"on_each_member's_sign": {"agree": 3, "disagree": 1}, "on_each_pair's_order": {"agree": 3, "disagree": 3}}, "HSE06-D3(BJ) against r²SCAN+rVV10": {"on_each_member's_sign": {"agree": 4, "disagree": 0}, "on_each_pair's_order": {"agree": 5, "disagree": 0, "too_close_to_tell": 1}, "mean_difference": -0.27, "mean_absolute_difference_as_percent_of_the_mean_size": 39.4, "mean_absolute_difference_in_changes_between_members_as_percent_of_their_mean_size": 40.2}, "rev-vdW-DF2 against r²SCAN+rVV10": {"on_each_member's_sign": {"agree": 4, "disagree": 0}, "on_each_pair's_order": {"agree": 4, "disagree": 1, "too_close_to_tell": 1}, "mean_difference": -0.055, "mean_absolute_difference_as_percent_of_the_mean_size": 13.1, "mean_absolute_difference_in_changes_between_members_as_percent_of_their_mean_size": 57.5}, "ωB97M-V against r²SCAN+rVV10": {"on_each_member's_sign": {"agree": 4, "disagree": 0}, "on_each_pair's_order": {"agree": 6, "disagree": 0}, "mean_difference": 0.04, "mean_absolute_difference_as_percent_of_the_mean_size": 6.6, "mean_absolute_difference_in_changes_between_members_as_percent_of_their_mean_size": 14.9}, "RPBE against r²SCAN+rVV10": {"on_each_member's_sign": {"agree": 3, "disagree": 1}, "on_each_pair's_order": {"agree": 3, "disagree": 3}, "mean_difference": -0.1, "mean_absolute_difference_as_percent_of_the_mean_size": 61.3, "mean_absolute_difference_in_changes_between_members_as_percent_of_their_mean_size": 239.1}}}, {"quantity": "the energy for the atom to leave with its ligands, in eV", "methods_and_checks": ["A model of a step in thermal atomic layer etching. Materials and reagents are varied systematically, so this pair needn't be a known or workable etch. Each value is the energy of its equation's right side less the left, so a large positive one is a very unfavourable step. What isn't in square brackets is a gas. Each gas is the one written molecule, though some would condense or form dimers, as those of Al and Ga do strongly. Plane-wave PAW DFT, with no zero-point terms. Learned potentials proposed the structures, r²SCAN+rVV10 converged them, and any other method is a single point on those. RPBE has no dispersion term, so can put a state that dispersion binds, as it does a large adsorbed molecule, far too high. This sort missed our check against the temperatures at which chlorosilanes and TiCl₄ begin to etch fluoride powders, which tests only an order. Over 17 cases, the energy of an atom's whole removal from one flat face in r²SCAN+rVV10 put 28 of 38 like pairs (74%) in the measured order, where the mark was 75% and chance gives 50%. Those cases rest on seven slabs, and no other ligand or sort of surface was tested. With two or more ligands on the atom, one search alone can miss a far lower form. "], "members": [{"member": "1", "note": "[Zr with 1 I] → [vacancy] + ZrF₃I.", "r²SCAN+rVV10": 2.65, "HSE06-D3(BJ)": 2.39, "rev-vdW-DF2": 1.95, "RPBE": 0.36, "ωB97M-V": 2.63}, {"member": "2", "note": "[Zr with 2 I] → [vacancy] + ZrF₂I₂. With 2 I, a form with a ligand on a neighbouring atom may lie lower.", "r²SCAN+rVV10": 2.13, "HSE06-D3(BJ)": 2.06, "rev-vdW-DF2": 1.45, "RPBE": -0.42, "ωB97M-V": 2.13}, {"member": "3", "note": "[Zr with 3 I] → [vacancy] + ZrFI₃. With 3 I, a form with a ligand on a neighbouring atom may lie lower.", "r²SCAN+rVV10": 1.8, "HSE06-D3(BJ)": 1.91, "rev-vdW-DF2": 1.17, "RPBE": -0.88, "ωB97M-V": 1.88}, {"member": "4", "note": "[Zr with 4 I] → [vacancy] + ZrI₄. With 4 I, the Zr atom has moved 2.9 Å from its site, and is already partly removed. By DFT, the surface with 4 I on its Zr atom and 4 F fewer is metastable by about 0.3 eV.", "r²SCAN+rVV10": 1.15, "HSE06-D3(BJ)": 1.5, "rev-vdW-DF2": 0.82, "RPBE": -0.42, "ωB97M-V": 1.23}], "agreement": {"margin": 0.03, "all methods but RPBE": {"on_each_member's_sign": {"agree": 4, "disagree": 0}, "on_each_pair's_order": {"agree": 6, "disagree": 0}}, "all methods": {"on_each_member's_sign": {"agree": 1, "disagree": 3}, "on_each_pair's_order": {"agree": 4, "disagree": 1, "too_close_to_tell": 1}}, "HSE06-D3(BJ) against r²SCAN+rVV10": {"on_each_member's_sign": {"agree": 4, "disagree": 0}, "on_each_pair's_order": {"agree": 6, "disagree": 0}, "mean_difference": 0.0325, "mean_absolute_difference_as_percent_of_the_mean_size": 10.2, "mean_absolute_difference_in_changes_between_members_as_percent_of_their_mean_size": 41.6}, "rev-vdW-DF2 against r²SCAN+rVV10": {"on_each_member's_sign": {"agree": 4, "disagree": 0}, "on_each_pair's_order": {"agree": 6, "disagree": 0}, "mean_difference": -0.585, "mean_absolute_difference_as_percent_of_the_mean_size": 30.3, "mean_absolute_difference_in_changes_between_members_as_percent_of_their_mean_size": 24.0}, "ωB97M-V against r²SCAN+rVV10": {"on_each_member's_sign": {"agree": 4, "disagree": 0}, "on_each_pair's_order": {"agree": 6, "disagree": 0}, "mean_difference": 0.035, "mean_absolute_difference_as_percent_of_the_mean_size": 2.3, "mean_absolute_difference_in_changes_between_members_as_percent_of_their_mean_size": 7.9}, "RPBE against r²SCAN+rVV10": {"on_each_member's_sign": {"agree": 1, "disagree": 3}, "on_each_pair's_order": {"agree": 4, "disagree": 1, "too_close_to_tell": 1}, "mean_difference": -2.27, "mean_absolute_difference_as_percent_of_the_mean_size": 117.6, "mean_absolute_difference_in_changes_between_members_as_percent_of_their_mean_size": 74.3}}}, {"quantity": "the energy of the whole removal from this site, in eV", "methods_and_checks": ["A model of a step in thermal atomic layer etching. Materials and reagents are varied systematically, so this pair needn't be a known or workable etch. Each value is the energy of its equation's right side less the left, so a large positive one is a very unfavourable step. What isn't in square brackets is a gas. Each gas is the one written molecule, though some would condense or form dimers, as those of Al and Ga do strongly. Plane-wave PAW DFT, with no zero-point terms. Learned potentials proposed the structures, r²SCAN+rVV10 converged them, and any other method is a single point on those. RPBE has no dispersion term, so can put a state that dispersion binds, as it does a large adsorbed molecule, far too high. This sort missed our check against the temperatures at which chlorosilanes and TiCl₄ begin to etch fluoride powders, which tests only an order. Over 17 cases, the energy of an atom's whole removal from one flat face in r²SCAN+rVV10 put 28 of 38 like pairs (74%) in the measured order, where the mark was 75% and chance gives 50%. Those cases rest on seven slabs, and no other ligand or sort of surface was tested. With two or more ligands on the atom, one search alone can miss a far lower form. "], "members": [{"member": "1", "note": "[surface] + HI → [vacancy] + ZrF₃I + HF.", "r²SCAN+rVV10": 3.05, "HSE06-D3(BJ)": 2.65, "rev-vdW-DF2": 2.39, "RPBE": 0.88, "ωB97M-V": 3.09}, {"member": "2", "note": "[surface] + 2 HI → [vacancy] + ZrF₂I₂ + 2 HF.", "r²SCAN+rVV10": 3.35, "HSE06-D3(BJ)": 2.86, "rev-vdW-DF2": 2.74, "RPBE": 1.24, "ωB97M-V": 3.45}, {"member": "3", "note": "[surface] + 3 HI → [vacancy] + ZrFI₃ + 3 HF.", "r²SCAN+rVV10": 3.63, "HSE06-D3(BJ)": 3.03, "rev-vdW-DF2": 3.06, "RPBE": 1.59, "ωB97M-V": 3.8}, {"member": "4", "note": "[surface] + 4 HI → [vacancy] + ZrI₄ + 4 HF.", "r²SCAN+rVV10": 3.89, "HSE06-D3(BJ)": 3.16, "rev-vdW-DF2": 3.34, "RPBE": 1.92, "ωB97M-V": 4.12}], "agreement": {"margin": 0.03, "all methods but RPBE": {"on_each_member's_sign": {"agree": 4, "disagree": 0}, "on_each_pair's_order": {"agree": 6, "disagree": 0}}, "all methods": {"on_each_member's_sign": {"agree": 4, "disagree": 0}, "on_each_pair's_order": {"agree": 6, "disagree": 0}}, "HSE06-D3(BJ) against r²SCAN+rVV10": {"on_each_member's_sign": {"agree": 4, "disagree": 0}, "on_each_pair's_order": {"agree": 6, "disagree": 0}, "mean_difference": -0.555, "mean_absolute_difference_as_percent_of_the_mean_size": 15.9, "mean_absolute_difference_in_changes_between_members_as_percent_of_their_mean_size": 39.3}, "rev-vdW-DF2 against r²SCAN+rVV10": {"on_each_member's_sign": {"agree": 4, "disagree": 0}, "on_each_pair's_order": {"agree": 6, "disagree": 0}, "mean_difference": -0.597, "mean_absolute_difference_as_percent_of_the_mean_size": 17.2, "mean_absolute_difference_in_changes_between_members_as_percent_of_their_mean_size": 13.2}, "ωB97M-V against r²SCAN+rVV10": {"on_each_member's_sign": {"agree": 4, "disagree": 0}, "on_each_pair's_order": {"agree": 6, "disagree": 0}, "mean_difference": 0.135, "mean_absolute_difference_as_percent_of_the_mean_size": 3.9, "mean_absolute_difference_in_changes_between_members_as_percent_of_their_mean_size": 22.9}, "RPBE against r²SCAN+rVV10": {"on_each_member's_sign": {"agree": 4, "disagree": 0}, "on_each_pair's_order": {"agree": 6, "disagree": 0}, "mean_difference": -2.07, "mean_absolute_difference_as_percent_of_the_mean_size": 59.6, "mean_absolute_difference_in_changes_between_members_as_percent_of_their_mean_size": 23.9}}}, {"quantity": "the energy of the whole removal from the bulk crystal, in eV", "methods_and_checks": ["A model of a step in thermal atomic layer etching. Materials and reagents are varied systematically, so this pair needn't be a known or workable etch. Each value is the energy of its equation's right side less the left, so a large positive one is a very unfavourable step. What isn't in square brackets is a gas. Each gas is the one written molecule, though some would condense or form dimers, as those of Al and Ga do strongly. Plane-wave PAW DFT, with no zero-point terms. Learned potentials proposed the structures, r²SCAN+rVV10 converged them, and any other method is a single point on those. RPBE has no dispersion term, so can put a state that dispersion binds, as it does a large adsorbed molecule, far too high. This sort missed our check against the temperatures at which chlorosilanes and TiCl₄ begin to etch fluoride powders, which tests only an order. Over 17 cases, the energy of an atom's whole removal from one flat face in r²SCAN+rVV10 put 28 of 38 like pairs (74%) in the measured order, where the mark was 75% and chance gives 50%. Those cases rest on seven slabs, and no other ligand or sort of surface was tested. With two or more ligands on the atom, one search alone can miss a far lower form. "], "members": [{"member": "1", "note": "[Zr's share of the crystal] + HI → ZrF₃I + HF.", "r²SCAN+rVV10": 2.89, "HSE06-D3(BJ)": 2.52, "rev-vdW-DF2": 2.26, "RPBE": 0.73, "ωB97M-V": 2.97}, {"member": "2", "note": "[Zr's share of the crystal] + 2 HI → ZrF₂I₂ + 2 HF.", "r²SCAN+rVV10": 3.19, "HSE06-D3(BJ)": 2.73, "rev-vdW-DF2": 2.61, "RPBE": 1.09, "ωB97M-V": 3.33}, {"member": "3", "note": "[Zr's share of the crystal] + 3 HI → ZrFI₃ + 3 HF.", "r²SCAN+rVV10": 3.48, "HSE06-D3(BJ)": 2.9, "rev-vdW-DF2": 2.93, "RPBE": 1.44, "ωB97M-V": 3.68}, {"member": "4", "note": "[Zr's share of the crystal] + 4 HI → ZrI₄ + 4 HF.", "r²SCAN+rVV10": 3.73, "HSE06-D3(BJ)": 3.02, "rev-vdW-DF2": 3.21, "RPBE": 1.78, "ωB97M-V": 4.0}], "agreement": {"margin": 0.03, "all methods but RPBE": {"on_each_member's_sign": {"agree": 4, "disagree": 0}, "on_each_pair's_order": {"agree": 6, "disagree": 0}}, "all methods": {"on_each_member's_sign": {"agree": 4, "disagree": 0}, "on_each_pair's_order": {"agree": 6, "disagree": 0}}, "HSE06-D3(BJ) against r²SCAN+rVV10": {"on_each_member's_sign": {"agree": 4, "disagree": 0}, "on_each_pair's_order": {"agree": 6, "disagree": 0}, "mean_difference": -0.53, "mean_absolute_difference_as_percent_of_the_mean_size": 16.0, "mean_absolute_difference_in_changes_between_members_as_percent_of_their_mean_size": 40.6}, "rev-vdW-DF2 against r²SCAN+rVV10": {"on_each_member's_sign": {"agree": 4, "disagree": 0}, "on_each_pair's_order": {"agree": 6, "disagree": 0}, "mean_difference": -0.57, "mean_absolute_difference_as_percent_of_the_mean_size": 17.2, "mean_absolute_difference_in_changes_between_members_as_percent_of_their_mean_size": 12.8}, "ωB97M-V against r²SCAN+rVV10": {"on_each_member's_sign": {"agree": 4, "disagree": 0}, "on_each_pair's_order": {"agree": 6, "disagree": 0}, "mean_difference": 0.173, "mean_absolute_difference_as_percent_of_the_mean_size": 5.2, "mean_absolute_difference_in_changes_between_members_as_percent_of_their_mean_size": 22.4}, "RPBE against r²SCAN+rVV10": {"on_each_member's_sign": {"agree": 4, "disagree": 0}, "on_each_pair's_order": {"agree": 6, "disagree": 0}, "mean_difference": -2.06, "mean_absolute_difference_as_percent_of_the_mean_size": 62.1, "mean_absolute_difference_in_changes_between_members_as_percent_of_their_mean_size": 24.6}}}, {"quantity": "the energy to take up the last ligand from another reagent, in eV", "methods_and_checks": ["A model of a step in thermal atomic layer etching. Materials and reagents are varied systematically, so this pair needn't be a known or workable etch. Each value is the energy of its equation's right side less the left, so a large positive one is a very unfavourable step. What isn't in square brackets is a gas. Each gas is the one written molecule, though some would condense or form dimers, as those of Al and Ga do strongly. Plane-wave PAW DFT, with no zero-point terms. Learned potentials proposed the structures, r²SCAN+rVV10 converged them, and any other method is a single point on those. RPBE has no dispersion term, so can put a state that dispersion binds, as it does a large adsorbed molecule, far too high. This sort missed our check against the temperatures at which chlorosilanes and TiCl₄ begin to etch fluoride powders, which tests only an order. Over 17 cases, the energy of an atom's whole removal from one flat face in r²SCAN+rVV10 put 28 of 38 like pairs (74%) in the measured order, where the mark was 75% and chance gives 50%. Those cases rest on seven slabs, and no other ligand or sort of surface was tested. With two or more ligands on the atom, one search alone can miss a far lower form. "], "members": [{"member": "1", "note": "[surface] + SiI₄ → [Zr with 1 I] + SiFI₃.", "r²SCAN+rVV10": -0.17, "HSE06-D3(BJ)": -0.11, "rev-vdW-DF2": -0.06, "RPBE": 0.04, "ωB97M-V": -0.11}, {"member": "2", "note": "[Zr with 1 I] + SiI₄ → [Zr with 2 I] + SiFI₃. With 2 I, a form with a ligand on a neighbouring atom may lie lower.", "r²SCAN+rVV10": 0.25, "HSE06-D3(BJ)": 0.16, "rev-vdW-DF2": 0.35, "RPBE": 0.65, "ωB97M-V": 0.28}, {"member": "3", "note": "[Zr with 2 I] + SiI₄ → [Zr with 3 I] + SiFI₃. With 2 I, a form with a ligand on a neighbouring atom may lie lower. With 3 I, a form with a ligand on a neighbouring atom may lie lower.", "r²SCAN+rVV10": 0.04, "HSE06-D3(BJ)": -0.05, "rev-vdW-DF2": 0.1, "RPBE": 0.33, "ωB97M-V": 0.02}, {"member": "4", "note": "[Zr with 3 I] + SiI₄ → [Zr with 4 I] + SiFI₃. With 3 I, a form with a ligand on a neighbouring atom may lie lower. With 4 I, the Zr atom has moved 2.9 Å from its site, and is already partly removed. By DFT, the surface with 4 I on its Zr atom and 4 F fewer is metastable by about 0.3 eV.", "r²SCAN+rVV10": 0.34, "HSE06-D3(BJ)": 0.16, "rev-vdW-DF2": 0.13, "RPBE": -0.62, "ωB97M-V": 0.39}], "agreement": {"margin": 0.03, "all methods but RPBE": {"on_each_member's_sign": {"agree": 3, "disagree": 1}, "on_each_pair's_order": {"agree": 4, "disagree": 1, "too_close_to_tell": 1}}, "all methods": {"on_each_member's_sign": {"agree": 1, "disagree": 3}, "on_each_pair's_order": {"agree": 3, "disagree": 3}}, "HSE06-D3(BJ) against r²SCAN+rVV10": {"on_each_member's_sign": {"agree": 3, "disagree": 1}, "on_each_pair's_order": {"agree": 5, "disagree": 0, "too_close_to_tell": 1}, "mean_difference": -0.075, "mean_absolute_difference_as_percent_of_the_mean_size": 52.5, "mean_absolute_difference_in_changes_between_members_as_percent_of_their_mean_size": 41.4}, "rev-vdW-DF2 against r²SCAN+rVV10": {"on_each_member's_sign": {"agree": 4, "disagree": 0}, "on_each_pair's_order": {"agree": 4, "disagree": 1, "too_close_to_tell": 1}, "mean_difference": 0.015, "mean_absolute_difference_as_percent_of_the_mean_size": 60.0, "mean_absolute_difference_in_changes_between_members_as_percent_of_their_mean_size": 57.5}, "ωB97M-V against r²SCAN+rVV10": {"on_each_member's_sign": {"agree": 3, "disagree": 0, "too_close_to_tell": 1}, "on_each_pair's_order": {"agree": 6, "disagree": 0}, "mean_difference": 0.03, "mean_absolute_difference_as_percent_of_the_mean_size": 20.0, "mean_absolute_difference_in_changes_between_members_as_percent_of_their_mean_size": 14.9}, "RPBE against r²SCAN+rVV10": {"on_each_member's_sign": {"agree": 2, "disagree": 2}, "on_each_pair's_order": {"agree": 3, "disagree": 3}, "mean_difference": -0.015, "mean_absolute_difference_as_percent_of_the_mean_size": 232.5, "mean_absolute_difference_in_changes_between_members_as_percent_of_their_mean_size": 239.1}}}, {"quantity": "the energy of the whole removal from this site by that reagent, in eV", "methods_and_checks": ["A model of a step in thermal atomic layer etching. Materials and reagents are varied systematically, so this pair needn't be a known or workable etch. Each value is the energy of its equation's right side less the left, so a large positive one is a very unfavourable step. What isn't in square brackets is a gas. Each gas is the one written molecule, though some would condense or form dimers, as those of Al and Ga do strongly. Plane-wave PAW DFT, with no zero-point terms. Learned potentials proposed the structures, r²SCAN+rVV10 converged them, and any other method is a single point on those. RPBE has no dispersion term, so can put a state that dispersion binds, as it does a large adsorbed molecule, far too high. This sort missed our check against the temperatures at which chlorosilanes and TiCl₄ begin to etch fluoride powders, which tests only an order. Over 17 cases, the energy of an atom's whole removal from one flat face in r²SCAN+rVV10 put 28 of 38 like pairs (74%) in the measured order, where the mark was 75% and chance gives 50%. Those cases rest on seven slabs, and no other ligand or sort of surface was tested. With two or more ligands on the atom, one search alone can miss a far lower form. "], "members": [{"member": "1", "note": "[surface] + SiI₄ → [vacancy] + ZrF₃I + SiFI₃.", "r²SCAN+rVV10": 2.48, "HSE06-D3(BJ)": 2.28, "rev-vdW-DF2": 1.89, "RPBE": 0.4, "ωB97M-V": 2.52}, {"member": "2", "note": "[surface] + 2 SiI₄ → [vacancy] + ZrF₂I₂ + 2 SiFI₃.", "r²SCAN+rVV10": 2.2, "HSE06-D3(BJ)": 2.12, "rev-vdW-DF2": 1.74, "RPBE": 0.28, "ωB97M-V": 2.3}, {"member": "3", "note": "[surface] + 3 SiI₄ → [vacancy] + ZrFI₃ + 3 SiFI₃.", "r²SCAN+rVV10": 1.91, "HSE06-D3(BJ)": 1.91, "rev-vdW-DF2": 1.56, "RPBE": 0.14, "ωB97M-V": 2.08}, {"member": "4", "note": "[surface] + 4 SiI₄ → [vacancy] + ZrI₄ + 4 SiFI₃.", "r²SCAN+rVV10": 1.6, "HSE06-D3(BJ)": 1.66, "rev-vdW-DF2": 1.34, "RPBE": -0.01, "ωB97M-V": 1.82}], "agreement": {"margin": 0.03, "all methods but RPBE": {"on_each_member's_sign": {"agree": 4, "disagree": 0}, "on_each_pair's_order": {"agree": 6, "disagree": 0}}, "all methods": {"on_each_member's_sign": {"agree": 3, "disagree": 0, "too_close_to_tell": 1}, "on_each_pair's_order": {"agree": 6, "disagree": 0}}, "HSE06-D3(BJ) against r²SCAN+rVV10": {"on_each_member's_sign": {"agree": 4, "disagree": 0}, "on_each_pair's_order": {"agree": 6, "disagree": 0}, "mean_difference": -0.055, "mean_absolute_difference_as_percent_of_the_mean_size": 4.2, "mean_absolute_difference_in_changes_between_members_as_percent_of_their_mean_size": 29.4}, "rev-vdW-DF2 against r²SCAN+rVV10": {"on_each_member's_sign": {"agree": 4, "disagree": 0}, "on_each_pair's_order": {"agree": 6, "disagree": 0}, "mean_difference": -0.415, "mean_absolute_difference_as_percent_of_the_mean_size": 20.3, "mean_absolute_difference_in_changes_between_members_as_percent_of_their_mean_size": 37.5}, "ωB97M-V against r²SCAN+rVV10": {"on_each_member's_sign": {"agree": 4, "disagree": 0}, "on_each_pair's_order": {"agree": 6, "disagree": 0}, "mean_difference": 0.132, "mean_absolute_difference_as_percent_of_the_mean_size": 6.5, "mean_absolute_difference_in_changes_between_members_as_percent_of_their_mean_size": 20.8}, "RPBE against r²SCAN+rVV10": {"on_each_member's_sign": {"agree": 3, "disagree": 0, "too_close_to_tell": 1}, "on_each_pair's_order": {"agree": 6, "disagree": 0}, "mean_difference": -1.85, "mean_absolute_difference_as_percent_of_the_mean_size": 90.1, "mean_absolute_difference_in_changes_between_members_as_percent_of_their_mean_size": 53.2}}}]}